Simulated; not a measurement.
{"formula": "Ag5BiO4", "space_group": "P2_1/c", "property": "band gap", "method": {"name": "HSE06, without phonons or spin–orbit coupling, but for the values that name the coupling", "program": "dft", "known_error": "In our tests on 80 compounds of Cu or Ag, HSE06 missed the measured gap by 0.35 eV on average, and was usually too narrow."}, "notes": ["HSE06's band edges were sought on its k-mesh, at points where the ground state's bands lie at or near their edges, and where its own levels pointed to a narrower gap. So a place that symmetry doesn't fix is usually taken from those bands, and is only rough.", "The change that spin–orbit coupling makes to the gap is from HSE06 made self-consistent with it.", "Coordinates of k are in the reciprocal axes of the conventional cell."], "structure": {"cell": {"a": 5.902, "b": 8.885, "c": 13.746, "beta": 113.9}, "sites": [["Ag", "2a", 0, 0, 0], ["Ag", "2d", 0.5, 0, 0.5], ["Ag", "4e", 0.1121, 0.1409, 0.6472], ["Ag", "4e", 0.1156, 0.2305, 0.3751], ["Ag", "4e", 0.209, 0.5085, 0.7451], ["Ag", "4e", 0.3743, 0.7278, 0.1224], ["Bi", "4e", 0.4161, 0.6202, 0.3769], ["O", "4e", 0.0535, 0.6339, 0.3795], ["O", "4e", 0.1952, 0.593, 0.1943], ["O", "4e", 0.4314, 0.1377, 0.9422], ["O", "4e", 0.4667, 0.6379, 0.8704]], "relaxed_in": "r²SCAN", "starting_structure": "a measured one from the Crystallography Open Database"}, "values": {"band_gap_eV": 2.56, "gap_type": "indirect", "valence_top_at": "zone-boundary point k = (0.5, 0.5, −0.5)", "conduction_bottom_at": "near k = (0.07, 0, −0.46)", "least_direct_gap_eV": 2.62, "least_direct_gap_at": "zone-boundary point k = (0.5, 0.5, −0.5)", "band_gap_with_spin_orbit_eV": 2.43, "gap_type_with_spin_orbit": "indirect, but nearly direct", "least_direct_gap_with_spin_orbit_eV": 2.45}, "ground_state": {"method": "r²SCAN", "program": "dft", "energy_above_hull_meV_per_atom": 0, "band_gap_eV": 1.81, "band_gap_with_spin_orbit_eV": 1.76, "magnetic_order": "none"}, "run_times": {"this_property": ["HSE06 single point with band energies (40 atoms, 16 k-points, bands at 7 k-points): 2.1 min on 32 vCPUs (AMD EPYC).", "HSE06 single point with band energies (40 atoms, 6 k-points, bands at 3 k-points): 69 s on 16 vCPUs (AMD EPYC).", "HSE06+SOC single point with band energies (40 atoms, 6 k-points, bands at 3 k-points): 14 min on 32 vCPUs (Intel Xeon).", "Together these used 9.1 vCPU-hours."]}}